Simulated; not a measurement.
{"formula": "BaGa4O7", "space_group": "P6_3/m", "property": "spin–orbit splittings at the band edges", "method": {"name": "r²SCAN with spin–orbit coupling", "program": "dft", "known_error": "In our tests on 11 semiconductors with no atom heavier than tellurium, r²SCAN's split-off energies were typically 5% under the measured ones (in Carrier and Wei, arXiv:cond-mat/0403409), while its gaps are usually too narrow, and its spin splittings have had only one test against measurement (Sakano et al., arXiv:1205.3005)."}, "notes": ["The bands, and so the gap, were made self-consistent with spin–orbit coupling, with no atom moved.", "The crystal has an inversion, which with time reversal keeps every level twofold, so no band's spins are split.", "Coordinates of k are in the reciprocal axes of the conventional cell.", "The remaining notes are on the crystal's structure and ground state.", "The gap in r²SCAN is typically 20 to 30% too narrow, by our tests."], "caution": "The crystal's structure or ground state is in some doubt; see the notes after the results.", "structure": {"cell": {"a": 5.08, "c": 13.708}, "sites": [["Ba", "2c", "1/3", "2/3", 0.25], ["Ga", "4e", 0, 0, 0.115], ["Ga", "4f", "1/3", "2/3", 0.5067], ["O", "2a", 0, 0, 0.25], ["O", "12i", 0.0076, 0.3557, 0.081]], "relaxed_in": "r²SCAN", "starting_structure": "a guess, made by putting other elements into another crystal's structure, and relaxing or resizing it with learned potentials"}, "values": {"r²SCAN_gap_without_the_coupling_eV": 3.82, "r²SCAN_gap_with_the_coupling_eV": 3.82, "valence_top_at": "near k = (0.1, 0.09, 0)", "conduction_bottom_at": "Γ", "valence_spin_splitting_meV": 0, "valence_spin_splitting_coefficient_α_eV_Å": 0, "conduction_spin_splitting_meV": 0, "conduction_spin_splitting_coefficient_α_eV_Å": 0}, "ground_state": {"method": "r²SCAN", "program": "dft", "energy_above_hull_meV_per_atom": 0, "magnetic_order": "none"}, "notes_on_the_results": {"notes": ["Without the coupling, neither edge is a threefold level that lies clear of the other bands, so no split-off energy is given.", "The remaining notes are on the crystal's structure and ground state.", "Learned potentials relaxed some other structures of this formula and put them higher, and DFT didn't calculate them, so one may still be lower."]}, "run_times": {"this_property": ["r²SCAN+SOC single point with band energies (24 atoms, 50 k-points, with a search for the band edges over many further k-points): 4.4 min on 16 vCPUs (AMD EPYC)."]}}